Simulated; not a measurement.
{"formula": "CrCoGe", "space_group": "Pnma", "property": "electric field gradients and quadrupole couplings", "method": {"name": "r²SCAN", "program": "dft", "known_error": "In our tests on 74 crystals, none a known magnet or with a U, 83 quadrupole couplings lay typically 10% from the measured ones, but small ones can be far off, and in four salts with nearly degenerate d orbitals Fe's Mössbauer splittings were mostly 1.6 to 3 times too large."}, "notes": ["The gradients are for atoms at rest. Vzz is the tensor's principal value of largest size. A coupling is the size of eQVzz/h, for the isotope's tabulated quadrupole moment Q (Stone, IAEA, INDC(NDS)-0833, 2021).", "The gradients are those of the magnetic state, whose order, uneven filling of the orbitals or slight distortion can give a site a gradient or an asymmetry that the structure's symmetry forbids. Where it makes a site's atoms differ, the largest is given. An NQR line leaves out the hyperfine field of that order, which would split it.", "The remaining notes are on the crystal's structure and ground state.", "r²SCAN can choose the wrong magnetic order, or give one to a crystal that really has none."], "caution": "The crystal's structure or ground state is in some doubt; see the notes after the results.", "structure": {"cell": {"a": 5.996, "b": 3.782, "c": 6.903}, "sites": [["Cr", "4c", 0.02, 0.25, 0.188], ["Co", "4c", 0.1476, 0.25, 0.5596], ["Ge", "4c", 0.2676, 0.25, 0.8784]], "relaxed_in": "r²SCAN", "starting_structure": "a calculated one from the Open Quantum Materials Database"}, "values": {"sites": {"Cr": {"Vzz_1e21_V_per_m2": -0.62, "asymmetry": 0.29, "isotope": "53Cr", "quadrupole_coupling_size_MHz": 2.24, "highest_NQR_line_MHz": 1.14}, "Co": {"Vzz_1e21_V_per_m2": -1.93, "asymmetry": 0.18, "Vzz_axis": "towards a neighbouring Ge", "isotope": "59Co", "quadrupole_coupling_size_MHz": 19.6, "highest_NQR_line_MHz": 4.18}, "Ge": {"Vzz_1e21_V_per_m2": 5.49, "asymmetry": 0.2, "isotope": "73Ge", "quadrupole_coupling_size_MHz": 26.0, "highest_NQR_line_MHz": 4.32}}}, "ground_state": {"method": "r²SCAN", "program": "dft", "energy_above_hull_meV_per_atom": 0, "magnetic_order": "antiferromagnetic"}, "notes_on_the_results": {"notes": ["By Löwdin's projections, Co's d orbitals hold 7.98 electrons, and dxy + dx²−y² − (dxz + dyz)/2 − dz² is −0.07, with z along the axis of Vzz. These counts move charge from anions to cations, so they compare only between sites with like neighbours, and to about 0.03 electron. A positive imbalance makes Vzz more positive, but uneven p orbitals, which aren't counted, often outweigh it.", "The remaining notes are on the crystal's structure and ground state.", "Calculated moments can open a gap as narrow as this crystal's in one that is really a metal, as r²SCAN's do in TaSe₂, though a real gap may also be wider."]}, "run_times": {"this_property": ["r²SCAN single point with electric field gradients (12 atoms, 240 k-points, spin-polarised): 3.9 min on 4 vCPUs (Intel Xeon).", "r²SCAN single point (12 atoms, 240 k-points, spin-polarised): 5.0 min on 4 vCPUs (Intel Xeon).", "Together these used 36 vCPU-minutes."]}}